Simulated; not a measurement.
{"material": "PtIn₂ on Si(110)", "family": "metallic compounds on silicon and germanium", "design": {"semiconductor": "Si", "face": "(110)", "contact": "PtIn2"}, "name": "PtIn₂ on Si(110)", "semiconductor": "Si", "semiconductor_face": "(110)", "contact": "PtIn2", "contact_structure": "relaxed from COD 9009697", "contact_space_group": "Fm-3m", "spin": "none, so any magnetic order is left out", "terminating_element": null, "segregated_element": null, "method": "Periodic cells of alternating semiconductor and contact, each with two interfaces and its own orientation of the contact, which takes the strain. The learned potential PET-MAD chose each cell's endings and arrangement. Our DFT code then relaxed all but the semiconductor's middle in r²SCAN (PAW, 480 eV). A barrier joins r²SCAN's Fermi level to the bulk's HSE06 band edges through the electrostatic potential in that middle, with spin–orbit coupling in the valence edge. It and the interface energy are means of the cell's two interfaces. The interface energy is against the bulk semiconductor and the strained contact, whose strain energy is the learned potential's, at the chemical potentials given, which are in the middle of any range that is left free, and against the pure element for any added atoms. That with no reservoir has each cell at the potentials that favour it least, of those that the two crystals allow. A relaxation has settled once its forces are under 0.12 eV/Å and the next step promises under 0.03 eV, or once they are under 0.35 eV/Å and two steps have gained under 0.03 eV.", "check_against_measurements": {"summary": "This method failed its comparison with measurements on such contacts. Against published barriers of 12 compound contacts on Si and Ge, half of them sputtered nitrides and most with one reading, it was 0.30 eV off (root mean square). The difference between two contacts was 0.36 eV off, which is worse than the 0.26 eV of predicting none, and had the right sign in only 7 of 18 pairs that differ by 0.2 eV or more. Three of the nitrides, including the worst miss, had an amorphous layer at the interface, which the calculation lacks, but it fails without them too. SiGe and interface energies are unchecked. So these values are this method's, and aren't known to be a real contact's.", "properties": {}}, "notes": ["every interface is clean and at 0 K; the search lets the outer 3 to 4 Å of each crystal mix, which for a reactive metal can take up most or all of the contact, as that may be only 11 Å thick", "the search is short and can miss the lowest arrangement, and the barriers have no image lowering or band bending", "the k-mesh is shifted to leave out the zone's centre, so states at a band's very edge aren't sampled; a negative barrier means that the Fermi level lies in the band, and its size is rough", "VASP supplied the band edges' small steps from the k-mesh to the true extrema, and the spin–orbit shift"], "electron_barrier_eV": 0.66, "hole_barrier_eV": 0.46, "hse06_band_gap_eV": 1.12, "interface_energy_J_per_m2": 0.8, "interface_energy_with_no_reservoir_J_per_m2": 1.08, "values_are": "means over the cells", "cells_without_a_result": 0, "barrier_standard_error_eV": 0.07, "barrier_standard_error_is": "from the 0.14 eV by which such a contact's cells usually scatter", "chemical_potentials_against_the_elements_eV": {"Si": 0.0, "Pt": -0.91, "In": -0.46}, "cells": [{"contact_face": "(111)", "contact_strains_percent": [-1.9, -3.9], "area_angstrom2": 83.7, "formula": "In30Pt21Si100", "electron_barrier_eV": 0.69, "hole_barrier_eV": 0.43, "interface_energy_J_per_m2": 0.74, "k_mesh": [4, 4, 1], "largest_force_eV_per_angstrom": 0.044, "relaxation_settled": true, "thickest_mixed_layer_angstrom": 0.3, "contact_atoms": 51, "contact_atoms_over_3.6_angstrom_from_the_semiconductors": 30, "structure_from_the_learned_potential": {"lattice_angstrom": [[-7.693, 0.0, 0.0], [-3.846, -10.879, 0.0], [-1.226, -4.849, 36.581]], "species": ["In", "In", "In", "In", "In", "In", "In", "In", "In", "In", "Pt", "Pt", "Pt", "Pt", "Pt", "Si", "Si", "Si", "Si", "Si", "Si", "Si", "Si", "Si", "Si", "Si", "Si", "Si", "Si", "Si", "Si", "Si", "Si", "Si", "Si", "Si", "Si", "Si", "Si", "Si", "Si", "Si", "Si", "Si", "Si", "Si", "Si", "Si", "Si", "Si", "Si", "Si", "Si", "Si", "Si", "Si", "Si", "Si", "Si", "Si", "Si", "Si", "Si", "Si", "Si", "Si", "Si", "Si", "Si", "Si", "Si", "Si", "Si", "Si", "Si", "Si", "Si", "Si", "Si", "Si", "Si", "Si", "Si", "Si", "Si", "Si", "Si", "Si", "Si", "Si", "Si", "Si", "Si", "Si", "Si", "Si", "Si", "Si", "Si", "Si", "Si", "Si", "Si", "Si", "Si", "Si", "Si", "Si", "Si", "Si", "Si", "Si", "Si", "Pt", "Pt", "Si", "Pt", "Si", "Pt", "Pt", "Pt", "In", "In", "In", "In", "In", "In", "In", "In", "In", "In", "Pt", "Pt", "Pt", "Pt", "Pt", "In", "In", "In", "In", "In", "In", "In", "In", "In", "In", "Pt", "Pt", "Pt", "Pt", "Pt"], "cartesian_positions_angstrom": [[-1.961, -4.811, -15.405], [-5.919, -6.956, -15.299], [-5.861, -2.604, -15.3], [-1.941, -0.396, -15.264], [-9.648, -9.039, -15.241], [-3.361, -2.692, -13.698], [-3.38, -6.999, -13.639], [-6.795, -0.264, -13.391], [-7.142, -4.615, -13.386], [-7.339, -9.285, -13.261], [-1.803, -0.434, -12.517], [-2.051, -4.885, -12.607], [-5.933, -7.011, -12.506], [-9.809, -8.778, -12.085], [-5.569, -2.832, -11.929], [-4.469, -5.096, -11.901], [-4.698, -9.064, -11.861], [-8.311, -6.765, -11.767], [-1.791, -2.828, -11.377], [-3.734, -1.419, -11.303], [-7.513, -1.637, -11.21], [-5.943, -3.943, -9.777], [-9.589, -9.486, -9.818], [-7.797, -5.514, -9.71], [-5.582, -9.567, -9.667], [-3.991, -5.287, -9.584], [-7.623, -10.782, -9.56], [-7.551, -0.095, -9.442], [-1.986, -4.08, -9.427], [-9.607, -8.158, -7.824], [-5.78, -2.723, -7.717], [-5.738, -8.172, -7.754], [-3.848, -6.799, -7.769], [-3.856, -1.33, -7.669], [-7.669, -6.816, -7.752], [-1.924, -2.666, -7.576], [-7.666, -1.376, -7.532], [-9.617, -9.467, -5.817], [-5.777, -9.502, -5.788], [-5.752, -4.096, -5.793], [-1.917, -4.108, -5.739], [-7.677, -5.465, -5.798], [-3.838, -5.467, -5.797], [-3.866, 0.024, -5.755], [0.008, 0.05, -5.709], [-7.693, -6.8, -3.846], [-3.846, -6.8, -3.846], [-3.846, -1.36, -3.846], [-7.693, -1.36, -3.846], [-5.77, -2.72, -3.846], [-1.923, -2.72, -3.846], [-5.77, -8.159, -3.846], [-9.616, -8.159, -3.846], [-5.77, -4.08, -1.923], [-1.923, -4.08, -1.923], [-5.77, -9.519, -1.923], [-9.616, -9.519, -1.923], [-3.846, 0.0, -1.923], [0.0, 0.0, -1.923], [-3.846, -5.44, -1.923], [-7.693, -5.44, -1.923], [-3.846, -1.36, 0.0], [-7.693, -1.36, 0.0], [-3.846, -6.8, 0.0], [-7.693, -6.8, 0.0], [-5.77, -8.159, 0.0], [-9.616, -8.159, 0.0], [-1.923, -2.72, 0.0], [-5.77, -2.72, 0.0], [-5.77, -9.519, 1.923], [-9.616, -9.519, 1.923], [-1.923, -4.08, 1.923], [-5.77, -4.08, 1.923], [-3.846, -5.44, 1.923], [-7.693, -5.44, 1.923], [0.0, 0.0, 1.923], [-3.846, 0.0, 1.923], [-3.846, -6.8, 3.846], [-7.693, -6.8, 3.846], [-7.693, -1.36, 3.846], [-3.846, -1.36, 3.846], [-1.923, -2.72, 3.846], [-5.77, -2.72, 3.846], [-9.616, -8.159, 3.846], [-5.77, -8.159, 3.846], [-1.925, -4.084, 5.73], [-5.78, -4.076, 5.804], [-9.604, -9.509, 5.798], [-5.784, -9.552, 5.734], [0.018, -0.003, 5.801], [-3.866, -0.012, 5.788], [-7.704, -5.458, 5.821], [-3.852, -5.43, 5.729], [-1.927, -2.641, 7.563], [-3.862, -6.893, 7.546], [-5.819, -8.167, 7.607], [-7.666, -1.373, 7.739], [-5.745, -2.739, 7.772], [-3.868, -1.332, 7.752], [-9.62, -8.195, 7.781], [-7.711, -6.787, 7.815], [-1.921, -4.091, 9.342], [-3.763, -5.542, 9.4], [-5.787, -9.56, 9.463], [-5.622, -4.088, 9.733], [-9.746, -9.623, 9.704], [-7.668, -5.329, 9.751], [-0.124, -0.148, 9.773], [-7.714, -10.899, 9.778], [-2.22, -2.817, 11.242], [-3.645, -6.86, 11.328], [-5.504, -8.187, 11.326], [-4.734, -3.217, 11.84], [-0.7, -1.085, 11.858], [-10.865, -9.236, 11.924], [-8.474, -9.585, 11.976], [-3.662, -0.977, 11.975], [-8.196, -5.496, 12.103], [-2.971, -4.948, 12.576], [-6.975, -3.431, 12.647], [-7.256, -7.669, 12.772], [-6.078, -0.85, 13.357], [-5.638, -9.958, 13.456], [-5.566, -5.556, 13.552], [-9.788, -7.396, 13.714], [-1.75, -2.805, 13.851], [-3.402, -0.899, 15.307], [-3.199, -5.179, 15.459], [-6.974, -3.183, 15.444], [-10.955, -9.583, 15.41], [-7.106, -7.456, 15.488], [-1.936, -3.04, 16.503], [-5.852, -0.9, 16.321], [-5.827, -9.682, 16.301], [-9.657, -7.41, 16.479], [-5.729, -5.314, 16.442], [-8.362, -9.63, 17.442], [-4.517, -7.512, 17.445], [-8.308, -5.244, 17.501], [-4.507, -3.053, 17.477], [-0.645, -0.892, 17.444], [-1.982, -3.123, 19.276], [-5.808, -0.922, 19.197], [-5.844, -9.629, 19.182], [-9.628, -7.39, 19.257], [-5.788, -5.259, 19.242], [-8.301, -5.234, 20.374], [-4.53, -3.11, 20.33], [-0.707, -0.918, 20.205], [-8.352, -9.613, 20.271], [-4.504, -7.451, 20.202]]}, "structure_relaxed_in_r2scan": {"lattice_angstrom": [[-7.693, 0.0, 0.0], [-3.846, -10.879, 0.0], [-1.192, -4.868, 36.614]], "species": ["In", "In", "In", "In", "In", "In", "In", "In", "In", "In", "Pt", "Pt", "Pt", "Pt", "Pt", "Si", "Si", "Si", "Si", "Si", "Si", "Si", "Si", "Si", "Si", "Si", "Si", "Si", "Si", "Si", "Si", "Si", "Si", "Si", "Si", "Si", "Si", "Si", "Si", "Si", "Si", "Si", "Si", "Si", "Si", "Si", "Si", "Si", "Si", "Si", "Si", "Si", "Si", "Si", "Si", "Si", "Si", "Si", "Si", "Si", "Si", "Si", "Si", "Si", "Si", "Si", "Si", "Si", "Si", "Si", "Si", "Si", "Si", "Si", "Si", "Si", "Si", "Si", "Si", "Si", "Si", "Si", "Si", "Si", "Si", "Si", "Si", "Si", "Si", "Si", "Si", "Si", "Si", "Si", "Si", "Si", "Si", "Si", "Si", "Si", "Si", "Si", "Si", "Si", "Si", "Si", "Si", "Si", "Si", "Si", "Si", "Si", "Si", "Pt", "Pt", "Si", "Pt", "Si", "Pt", "Pt", "Pt", "In", "In", "In", "In", "In", "In", "In", "In", "In", "In", "Pt", "Pt", "Pt", "Pt", "Pt", "In", "In", "In", "In", "In", "In", "In", "In", "In", "In", "Pt", "Pt", "Pt", "Pt", "Pt"], "cartesian_positions_angstrom": [[-1.978, -4.822, -15.422], [-5.919, -6.97, -15.311], [-5.886, -2.599, -15.284], [-1.988, -0.414, -15.259], [-9.657, -9.076, -15.276], [-3.417, -2.758, -13.683], [-3.392, -7.012, -13.678], [-6.78, -0.244, -13.356], [-7.141, -4.616, -13.404], [-7.363, -9.277, -13.327], [-1.806, -0.393, -12.498], [-2.035, -4.921, -12.609], [-5.91, -7.029, -12.512], [-9.81, -8.703, -12.01], [-5.568, -2.853, -11.912], [-4.472, -5.11, -11.906], [-4.673, -9.03, -11.854], [-8.257, -6.761, -11.73], [-1.775, -2.826, -11.414], [-3.746, -1.407, -11.342], [-7.512, -1.643, -11.209], [-5.959, -3.937, -9.746], [-9.58, -9.487, -9.783], [-7.8, -5.504, -9.687], [-5.553, -9.6, -9.663], [-4.024, -5.277, -9.574], [-7.613, -10.787, -9.568], [-7.526, -0.114, -9.433], [-2.005, -4.086, -9.446], [-9.6, -8.157, -7.81], [-5.788, -2.726, -7.703], [-5.731, -8.175, -7.767], [-3.845, -6.799, -7.767], [-3.862, -1.333, -7.68], [-7.666, -6.812, -7.739], [-1.927, -2.675, -7.592], [-7.669, -1.379, -7.524], [-9.62, -9.472, -5.814], [-5.778, -9.498, -5.795], [-5.746, -4.097, -5.786], [-1.919, -4.106, -5.743], [-7.673, -5.458, -5.792], [-3.837, -5.468, -5.798], [-3.865, 0.024, -5.76], [0.002, 0.052, -5.705], [-7.693, -6.8, -3.846], [-3.846, -6.8, -3.846], [-3.846, -1.36, -3.846], [-7.693, -1.36, -3.846], [-5.77, -2.72, -3.846], [-1.923, -2.72, -3.846], [-5.77, -8.159, -3.846], [-9.616, -8.159, -3.846], [-5.77, -4.08, -1.923], [-1.923, -4.08, -1.923], [-5.77, -9.519, -1.923], [-9.616, -9.519, -1.923], [-3.846, 0.0, -1.923], [0.0, 0.0, -1.923], [-3.846, -5.44, -1.923], [-7.693, -5.44, -1.923], [-3.846, -1.36, 0.0], [-7.693, -1.36, 0.0], [-3.846, -6.8, 0.0], [-7.693, -6.8, 0.0], [-5.77, -8.159, 0.0], [-9.616, -8.159, 0.0], [-1.923, -2.72, 0.0], [-5.77, -2.72, 0.0], [-5.77, -9.519, 1.923], [-9.616, -9.519, 1.923], [-1.923, -4.08, 1.923], [-5.77, -4.08, 1.923], [-3.846, -5.44, 1.923], [-7.693, -5.44, 1.923], [0.0, 0.0, 1.923], [-3.846, 0.0, 1.923], [-3.846, -6.8, 3.846], [-7.693, -6.8, 3.846], [-7.693, -1.36, 3.846], [-3.846, -1.36, 3.846], [-1.923, -2.72, 3.846], [-5.77, -2.72, 3.846], [-9.616, -8.159, 3.846], [-5.77, -8.159, 3.846], [-1.923, -4.079, 5.728], [-5.783, -4.069, 5.799], [-9.602, -9.5, 5.801], [-5.787, -9.548, 5.738], [0.022, 0.001, 5.807], [-3.868, -0.009, 5.786], [-7.704, -5.448, 5.818], [-3.855, -5.416, 5.718], [-1.922, -2.643, 7.567], [-3.868, -6.869, 7.532], [-5.828, -8.141, 7.6], [-7.663, -1.366, 7.748], [-5.743, -2.745, 7.773], [-3.866, -1.334, 7.744], [-9.625, -8.16, 7.765], [-7.719, -6.754, 7.816], [-1.918, -4.073, 9.359], [-3.755, -5.532, 9.392], [-5.804, -9.534, 9.441], [-5.612, -4.095, 9.728], [-9.764, -9.588, 9.659], [-7.674, -5.312, 9.767], [-0.141, -0.121, 9.775], [-7.742, -10.843, 9.709], [-2.309, -2.769, 11.229], [-3.648, -6.852, 11.324], [-5.504, -8.183, 11.324], [-4.731, -3.241, 11.825], [-0.71, -1.121, 11.864], [-10.906, -9.248, 11.875], [-8.512, -9.587, 11.954], [-3.807, -0.968, 11.884], [-8.202, -5.551, 12.123], [-2.971, -4.95, 12.612], [-6.942, -3.515, 12.706], [-7.26, -7.722, 12.766], [-6.118, -0.878, 13.399], [-5.586, -9.988, 13.463], [-5.552, -5.621, 13.597], [-9.794, -7.432, 13.702], [-1.7, -2.809, 13.842], [-3.354, -0.922, 15.328], [-3.208, -5.205, 15.478], [-6.965, -3.188, 15.48], [-10.922, -9.614, 15.456], [-7.073, -7.509, 15.493], [-1.924, -3.07, 16.494], [-5.799, -0.912, 16.34], [-5.796, -9.701, 16.321], [-9.641, -7.423, 16.454], [-5.744, -5.341, 16.472], [-8.341, -9.637, 17.482], [-4.503, -7.516, 17.487], [-8.311, -5.271, 17.532], [-4.491, -3.081, 17.51], [-0.626, -0.93, 17.475], [-1.962, -3.155, 19.285], [-5.778, -0.933, 19.21], [-5.813, -9.676, 19.22], [-9.616, -7.435, 19.267], [-5.782, -5.284, 19.27], [-8.317, -5.274, 20.423], [-4.508, -3.126, 20.332], [-0.659, -0.977, 20.237], [-8.319, -9.628, 20.33], [-4.501, -7.475, 20.256]]}}, {"contact_face": "(111)", "contact_strains_percent": [5.1, -6.6], "area_angstrom2": 104.6, "formula": "In36Pt27Si126", "electron_barrier_eV": 0.67, "hole_barrier_eV": 0.45, "interface_energy_J_per_m2": 0.65, "k_mesh": [4, 2, 1], "largest_force_eV_per_angstrom": 0.063, "relaxation_settled": true, "thickest_mixed_layer_angstrom": 1.0, "contact_atoms": 63, "contact_atoms_over_3.6_angstrom_from_the_semiconductors": 35, "structure_from_the_learned_potential": {"lattice_angstrom": [[-7.693, 5.44, 0.0], [-3.846, -10.879, 0.0], [0.103, 1.624, 36.753]], "species": ["In", "In", "In", "In", "In", "In", "In", "In", "In", "In", "In", "In", "Pt", "Pt", "Pt", "Pt", "Pt", "Pt", "Pt", "Si", "Si", "Si", "Si", "Si", "Si", "Si", "Si", "Si", "Si", "Si", "Si", "Si", "Si", "Si", "Si", "Si", "Si", "Si", "Si", "Si", "Si", "Si", "Si", "Si", "Si", "Si", "Si", "Si", "Si", "Si", "Si", "Si", "Si", "Si", "Si", "Si", "Si", "Si", "Si", "Si", "Si", "Si", "Si", "Si", "Si", "Si", "Si", "Si", "Si", "Si", "Si", "Si", "Si", "Si", "Si", "Si", "Si", "Si", "Si", "Si", "Si", "Si", "Si", "Si", "Si", "Si", "Si", "Si", "Si", "Si", "Si", "Si", "Si", "Si", "Si", "Si", "Si", "Si", "Si", "Si", "Si", "Si", "Si", "Si", "Si", "Si", "Si", "Si", "Si", "Si", "Si", "Si", "Si", "Si", "Si", "Si", "Si", "Si", "Si", "Si", "Si", "Si", "Si", "Si", "Si", "Si", "Si", "Si", "Si", "Si", "Si", "Si", "Si", "Si", "Si", "Si", "Si", "Si", "Si", "Pt", "Si", "Pt", "Pt", "Si", "Pt", "Si", "Si", "Si", "Pt", "Pt", "Pt", "Si", "Pt", "In", "In", "In", "In", "In", "In", "In", "In", "In", "In", "In", "In", "Pt", "Pt", "Pt", "Pt", "Pt", "Pt", "In", "In", "In", "In", "In", "In", "In", "In", "In", "In", "In", "In", "Pt", "Pt", "Pt", "Pt", "Pt", "Pt"], "cartesian_positions_angstrom": [[-4.535, 0.088, -15.923], [-8.545, 2.854, -15.843], [-4.243, -4.55, -15.929], [-4.442, -9.027, -15.86], [-8.178, -1.889, -15.899], [-8.349, -6.381, -15.753], [-6.231, 1.988, -14.273], [-5.399, -2.316, -14.332], [-5.52, -6.785, -14.159], [-9.664, -4.133, -14.135], [-2.16, -0.086, -13.872], [-9.262, 0.292, -13.87], [-7.122, -4.891, -13.143], [-8.383, 3.142, -13.071], [-7.953, -2.161, -13.119], [-4.214, -4.528, -13.051], [-4.767, 0.109, -13.094], [-9.395, -6.648, -12.933], [-4.354, -8.881, -12.817], [-7.562, 5.149, -12.076], [-2.592, -3.093, -11.924], [-6.577, -0.854, -11.777], [-3.864, -6.534, -11.742], [-4.809, 2.154, -11.793], [-5.946, -3.319, -11.696], [-9.82, -2.645, -11.719], [-7.492, -6.474, -11.52], [-6.196, -8.411, -11.441], [-4.133, -1.359, -11.362], [-1.968, -4.15, -9.826], [-7.541, 0.105, -9.785], [-3.848, -10.796, -9.703], [-9.659, -3.945, -9.68], [-3.911, -5.54, -9.597], [-5.628, 1.474, -9.63], [-5.81, -4.142, -9.516], [-7.781, -5.382, -9.493], [-1.978, 1.315, -9.471], [-3.869, -0.066, -9.423], [-1.895, -2.789, -7.816], [-7.657, -1.279, -7.798], [-7.692, 4.082, -7.799], [-9.586, -2.658, -7.718], [-5.786, -2.704, -7.672], [-5.756, 2.762, -7.688], [-5.794, -8.144, -7.617], [-3.853, -6.822, -7.651], [-7.709, -6.773, -7.619], [-3.821, -1.449, -7.592], [-5.779, -4.073, -5.759], [-5.768, 1.36, -5.783], [-1.901, -4.072, -5.81], [-5.767, -9.537, -5.74], [-9.614, -4.054, -5.796], [-3.841, -0.009, -5.744], [-7.702, -5.412, -5.729], [0.005, -0.013, -5.817], [-3.842, -5.42, -5.765], [-7.685, -0.003, -5.796], [-3.846, -1.36, -3.846], [-7.693, -6.8, -3.846], [-7.693, 4.08, -3.846], [-3.846, -6.8, -3.846], [-7.693, -1.36, -3.846], [-5.77, -8.159, -3.846], [-5.77, -2.72, -3.846], [-9.616, -2.72, -3.846], [-1.923, -2.72, -3.846], [-5.77, 2.72, -3.846], [-5.77, -9.519, -1.923], [-5.77, -4.08, -1.923], [-9.616, -4.08, -1.923], [-1.923, -4.08, -1.923], [-5.77, 1.36, -1.923], [-3.846, -5.44, -1.923], [-3.846, 0.0, -1.923], [-7.693, 0.0, -1.923], [0.0, 0.0, -1.923], [-7.693, -5.44, -1.923], [-3.846, -6.8, 0.0], [-3.846, -1.36, 0.0], [-7.693, -1.36, 0.0], [-7.693, 4.08, 0.0], [-7.693, -6.8, 0.0], [-1.923, -2.72, 0.0], [-5.77, -8.159, 0.0], [-5.77, 2.72, 0.0], [-9.616, -2.72, 0.0], [-5.77, -2.72, 0.0], [-1.923, -4.08, 1.923], [-5.77, -9.519, 1.923], [-5.77, 1.36, 1.923], [-9.616, -4.08, 1.923], [-5.77, -4.08, 1.923], [0.0, 0.0, 1.923], [-3.846, -5.44, 1.923], [-7.693, -5.44, 1.923], [-7.693, 0.0, 1.923], [-3.846, 0.0, 1.923], [-7.693, 4.08, 3.846], [-3.846, -6.8, 3.846], [-7.693, -6.8, 3.846], [-7.693, -1.36, 3.846], [-3.846, -1.36, 3.846], [-9.616, -2.72, 3.846], [-1.923, -2.72, 3.846], [-5.77, -2.72, 3.846], [-5.77, 2.72, 3.846], [-5.77, -8.159, 3.846], [-9.626, -4.066, 5.82], [-1.901, -4.08, 5.78], [-5.768, -4.072, 5.812], [-5.79, 1.332, 5.717], [-5.784, -9.548, 5.715], [-7.699, -0.043, 5.798], [-0.015, 0.005, 5.789], [-3.861, -0.023, 5.759], [-7.69, -5.419, 5.801], [-3.842, -5.41, 5.749], [-5.814, 2.824, 7.504], [-3.862, -1.428, 7.651], [-5.755, -8.188, 7.597], [-3.878, -6.783, 7.633], [-7.677, -1.389, 7.763], [-7.673, -6.828, 7.696], [-1.909, -2.754, 7.736], [-9.655, -2.705, 7.77], [-7.726, 4.14, 7.762], [-5.76, -2.79, 7.814], [-5.802, 1.513, 9.362], [-3.928, 0.111, 9.39], [-1.946, 1.298, 9.473], [-7.566, 0.005, 9.696], [-1.913, -4.18, 9.666], [-3.728, -5.725, 9.723], [-0.084, -0.111, 9.858], [-10.09, -3.709, 9.9], [-7.646, -6.326, 10.025], [-5.633, -3.506, 10.136], [-8.001, -4.182, 11.01], [-5.342, 3.012, 11.125], [-6.698, -1.654, 11.22], [-5.597, -5.629, 11.268], [-6.065, -8.097, 11.249], [-3.573, -7.514, 11.345], [-4.66, -0.512, 11.493], [-1.759, -3.065, 11.729], [-9.004, -2.148, 11.773], [-7.645, 4.121, 11.985], [-4.165, -2.775, 12.132], [-8.601, 0.151, 12.256], [-9.28, -5.714, 12.346], [-3.966, 1.554, 12.504], [-3.456, -5.311, 13.237], [-3.725, -9.561, 13.227], [-2.506, -0.665, 13.257], [-6.668, 1.728, 13.283], [-6.996, -6.838, 13.521], [-6.61, -3.344, 13.394], [-8.232, -0.434, 14.944], [-4.166, -2.934, 15.101], [-7.917, 4.017, 14.99], [-8.488, -4.86, 15.178], [-4.173, 1.411, 15.217], [-4.425, -7.496, 15.314], [-6.94, -2.744, 16.016], [-3.05, -5.344, 16.058], [-10.992, -4.458, 16.071], [-6.8, 1.689, 16.047], [-6.983, -7.129, 16.219], [-2.76, -0.866, 16.056], [-1.654, -3.256, 17.084], [-5.526, -0.636, 16.959], [-5.615, -4.937, 17.099], [-5.725, -9.446, 17.253], [-9.496, -2.304, 17.057], [-9.578, -6.845, 17.11], [-6.939, -2.77, 18.866], [-3.026, -5.461, 18.871], [-10.824, -4.542, 18.883], [-6.811, 1.668, 18.809], [-6.984, -7.182, 18.971], [-2.946, -0.982, 18.81], [-9.494, -2.378, 19.836], [-5.631, -5.028, 19.882], [-5.707, -9.546, 19.998], [-1.609, -3.352, 19.91], [-9.631, -6.857, 19.829], [-5.508, -0.611, 19.702]]}, "structure_relaxed_in_r2scan": {"lattice_angstrom": [[-7.693, 5.44, 0.0], [-3.846, -10.879, 0.0], [0.132, 1.626, 36.675]], "species": ["In", "In", "In", "In", "In", "In", "In", "In", "In", "In", "In", "In", "Pt", "Pt", "Pt", "Pt", "Pt", "Pt", "Pt", "Si", "Si", "Si", "Si", "Si", "Si", "Si", "Si", "Si", "Si", "Si", "Si", "Si", "Si", "Si", "Si", "Si", "Si", "Si", "Si", "Si", "Si", "Si", "Si", "Si", "Si", "Si", "Si", "Si", "Si", "Si", "Si", "Si", "Si", "Si", "Si", "Si", "Si", "Si", "Si", "Si", "Si", "Si", "Si", "Si", "Si", "Si", "Si", "Si", "Si", "Si", "Si", "Si", "Si", "Si", "Si", "Si", "Si", "Si", "Si", "Si", "Si", "Si", "Si", "Si", "Si", "Si", "Si", "Si", "Si", "Si", "Si", "Si", "Si", "Si", "Si", "Si", "Si", "Si", "Si", "Si", "Si", "Si", "Si", "Si", "Si", "Si", "Si", "Si", "Si", "Si", "Si", "Si", "Si", "Si", "Si", "Si", "Si", "Si", "Si", "Si", "Si", "Si", "Si", "Si", "Si", "Si", "Si", "Si", "Si", "Si", "Si", "Si", "Si", "Si", "Si", "Si", "Si", "Si", "Si", "Pt", "Si", "Pt", "Pt", "Si", "Pt", "Si", "Si", "Si", "Pt", "Pt", "Pt", "Si", "Pt", "In", "In", "In", "In", "In", "In", "In", "In", "In", "In", "In", "In", "Pt", "Pt", "Pt", "Pt", "Pt", "Pt", "In", "In", "In", "In", "In", "In", "In", "In", "In", "In", "In", "In", "Pt", "Pt", "Pt", "Pt", "Pt", "Pt"], "cartesian_positions_angstrom": [[-4.54, 0.101, -15.879], [-8.548, 2.881, -15.818], [-4.271, -4.542, -15.897], [-4.422, -9.018, -15.821], [-8.186, -1.883, -15.85], [-8.374, -6.39, -15.745], [-6.305, 1.945, -14.21], [-5.398, -2.279, -14.282], [-5.531, -6.81, -14.13], [-9.652, -4.147, -14.113], [-2.159, -0.093, -13.869], [-9.281, 0.295, -13.84], [-7.124, -4.916, -13.141], [-8.435, 3.12, -13.036], [-7.957, -2.174, -13.07], [-4.242, -4.528, -13.04], [-4.753, 0.149, -13.056], [-9.419, -6.658, -12.915], [-4.342, -8.899, -12.814], [-7.604, 5.124, -12.075], [-2.648, -3.077, -11.892], [-6.533, -0.886, -11.742], [-3.835, -6.54, -11.756], [-4.839, 2.173, -11.741], [-5.981, -3.335, -11.724], [-9.842, -2.683, -11.715], [-7.495, -6.496, -11.511], [-6.182, -8.425, -11.439], [-4.128, -1.324, -11.32], [-1.966, -4.142, -9.822], [-7.544, 0.096, -9.765], [-3.829, -10.816, -9.699], [-9.646, -3.963, -9.681], [-3.904, -5.532, -9.607], [-5.643, 1.474, -9.593], [-5.81, -4.141, -9.526], [-7.769, -5.392, -9.484], [-1.96, 1.302, -9.461], [-3.866, -0.045, -9.388], [-1.895, -2.794, -7.811], [-7.662, -1.285, -7.791], [-7.699, 4.078, -7.789], [-9.584, -2.666, -7.725], [-5.788, -2.706, -7.676], [-5.763, 2.764, -7.666], [-5.785, -8.144, -7.622], [-3.849, -6.819, -7.659], [-7.707, -6.785, -7.613], [-3.82, -1.453, -7.582], [-5.78, -4.075, -5.762], [-5.773, 1.355, -5.775], [-1.9, -4.074, -5.808], [-5.766, -9.534, -5.742], [-9.617, -4.058, -5.799], [-3.84, -0.007, -5.74], [-7.7, -5.413, -5.73], [0.001, -0.013, -5.816], [-3.84, -5.42, -5.768], [-7.687, -0.008, -5.795], [-3.846, -1.36, -3.846], [-7.693, -6.8, -3.846], [-7.693, 4.08, -3.846], [-3.846, -6.8, -3.846], [-7.693, -1.36, -3.846], [-5.77, -8.159, -3.846], [-5.77, -2.72, -3.846], [-9.616, -2.72, -3.846], [-1.923, -2.72, -3.846], [-5.77, 2.72, -3.846], [-5.77, -9.519, -1.923], [-5.77, -4.08, -1.923], [-9.616, -4.08, -1.923], [-1.923, -4.08, -1.923], [-5.77, 1.36, -1.923], [-3.846, -5.44, -1.923], [-3.846, 0.0, -1.923], [-7.693, 0.0, -1.923], [0.0, 0.0, -1.923], [-7.693, -5.44, -1.923], [-3.846, -6.8, 0.0], [-3.846, -1.36, 0.0], [-7.693, -1.36, 0.0], [-7.693, 4.08, 0.0], [-7.693, -6.8, 0.0], [-1.923, -2.72, 0.0], [-5.77, -8.159, 0.0], [-5.77, 2.72, 0.0], [-9.616, -2.72, 0.0], [-5.77, -2.72, 0.0], [-1.923, -4.08, 1.923], [-5.77, -9.519, 1.923], [-5.77, 1.36, 1.923], [-9.616, -4.08, 1.923], [-5.77, -4.08, 1.923], [0.0, 0.0, 1.923], [-3.846, -5.44, 1.923], [-7.693, -5.44, 1.923], [-7.693, 0.0, 1.923], [-3.846, 0.0, 1.923], [-7.693, 4.08, 3.846], [-3.846, -6.8, 3.846], [-7.693, -6.8, 3.846], [-7.693, -1.36, 3.846], [-3.846, -1.36, 3.846], [-9.616, -2.72, 3.846], [-1.923, -2.72, 3.846], [-5.77, -2.72, 3.846], [-5.77, 2.72, 3.846], [-5.77, -8.159, 3.846], [-9.628, -4.063, 5.819], [-1.904, -4.078, 5.783], [-5.765, -4.076, 5.799], [-5.792, 1.329, 5.715], [-5.785, -9.548, 5.719], [-7.703, -0.04, 5.797], [-0.018, 0.007, 5.792], [-3.86, -0.028, 5.766], [-7.688, -5.408, 5.781], [-3.839, -5.413, 5.75], [-5.82, 2.841, 7.487], [-3.868, -1.447, 7.659], [-5.746, -8.183, 7.599], [-3.872, -6.782, 7.644], [-7.687, -1.384, 7.76], [-7.669, -6.817, 7.662], [-1.902, -2.758, 7.739], [-9.656, -2.716, 7.779], [-7.734, 4.15, 7.771], [-5.782, -2.797, 7.792], [-5.808, 1.493, 9.308], [-3.931, 0.103, 9.377], [-1.958, 1.301, 9.47], [-7.565, 0.005, 9.685], [-1.915, -4.203, 9.652], [-3.72, -5.746, 9.739], [-0.115, -0.114, 9.868], [-10.13, -3.691, 9.918], [-7.522, -6.307, 9.968], [-5.733, -3.52, 10.098], [-8.043, -4.205, 11.028], [-5.01, 2.874, 11.009], [-6.699, -1.652, 11.235], [-5.59, -5.608, 11.272], [-5.98, -8.16, 11.311], [-3.544, -7.489, 11.417], [-4.631, -0.526, 11.495], [-1.835, -3.042, 11.69], [-8.982, -2.132, 11.812], [-7.858, 4.186, 12.03], [-4.245, -2.811, 12.079], [-8.581, 0.195, 12.247], [-9.404, -5.932, 12.04], [-3.888, 1.518, 12.574], [-3.412, -5.258, 13.271], [-3.689, -9.583, 13.216], [-2.588, -0.74, 13.336], [-6.64, 1.791, 13.219], [-7.069, -6.746, 13.48], [-6.614, -3.411, 13.391], [-8.184, -0.372, 14.937], [-4.179, -2.924, 15.108], [-7.895, 4.031, 14.939], [-8.418, -4.808, 15.314], [-4.156, 1.433, 15.261], [-4.408, -7.48, 15.291], [-6.91, -2.677, 15.978], [-3.039, -5.331, 16.065], [-10.973, -4.458, 15.999], [-6.775, 1.727, 16.01], [-6.964, -7.105, 16.181], [-2.745, -0.876, 16.087], [-1.634, -3.238, 17.067], [-5.511, -0.598, 16.97], [-5.6, -4.911, 17.072], [-5.691, -9.442, 17.235], [-9.485, -2.254, 17.016], [-9.58, -6.844, 17.106], [-6.908, -2.741, 18.838], [-2.992, -5.456, 18.863], [-10.789, -4.525, 18.827], [-6.794, 1.676, 18.793], [-6.949, -7.179, 18.938], [-2.932, -0.966, 18.814], [-9.454, -2.374, 19.801], [-5.608, -5.011, 19.849], [-5.678, -9.513, 19.978], [-1.588, -3.337, 19.901], [-9.616, -6.849, 19.822], [-5.486, -0.592, 19.708]]}}, {"contact_face": "(110)", "contact_strains_percent": [-1.9, -1.9], "area_angstrom2": 83.7, "formula": "In36Pt18Si104", "electron_barrier_eV": 0.63, "hole_barrier_eV": 0.49, "interface_energy_J_per_m2": 0.92, "k_mesh": [4, 4, 1], "largest_force_eV_per_angstrom": 0.035, "relaxation_settled": true, "thickest_mixed_layer_angstrom": 0.0, "contact_atoms": 54, "contact_atoms_over_3.6_angstrom_from_the_semiconductors": 36, "structure_from_the_learned_potential": {"lattice_angstrom": [[7.693, 0.0, 0.0], [0.0, 10.879, 0.0], [-1.325, 1.793, 39.097]], "species": ["In", "In", "In", "In", "Pt", "Pt", "Pt", "In", "In", "In", "In", "In", "In", "In", "In", "Pt", "Pt", "Pt", "Si", "Si", "Si", "Si", "Si", "Si", "Si", "Si", "Si", "Si", "Si", "Si", "Si", "Si", "Si", "Si", "Si", "Si", "Si", "Si", "Si", "Si", "Si", "Si", "Si", "Si", "Si", "Si", "Si", "Si", "Si", "Si", "Si", "Si", "Si", "Si", "Si", "Si", "Si", "Si", "Si", "Si", "Si", "Si", "Si", "Si", "Si", "Si", "Si", "Si", "Si", "Si", "Si", "Si", "Si", "Si", "Si", "Si", "Si", "Si", "Si", "Si", "Si", "Si", "Si", "Si", "Si", "Si", "Si", "Si", "Si", "Si", "Si", "Si", "Si", "Si", "Si", "Si", "Si", "Si", "Si", "Si", "Si", "Si", "Si", "Si", "Si", "Si", "Si", "Si", "Si", "Si", "Si", "Si", "Si", "Si", "Si", "Si", "Si", "Si", "Si", "Si", "Si", "Si", "Pt", "Pt", "Pt", "In", "In", "In", "In", "In", "In", "In", "In", "Pt", "Pt", "Pt", "In", "In", "In", "In", "Pt", "Pt", "Pt", "In", "In", "In", "In", "In", "In", "Pt", "Pt", "Pt", "In", "In", "In", "In", "In", "In"], "cartesian_positions_angstrom": [[2.262, 1.534, -16.103], [2.296, 7.032, -16.093], [7.404, 10.734, -16.093], [7.37, 5.225, -16.104], [2.329, 4.328, -16.126], [7.337, 7.931, -16.126], [4.83, 0.689, -16.053], [4.924, 3.443, -15.984], [4.743, 8.821, -15.972], [1.008, 3.305, -14.086], [0.958, 8.955, -14.081], [3.562, 5.249, -13.773], [6.099, 7.014, -13.774], [3.546, 10.856, -13.719], [6.101, 1.41, -13.717], [6.266, 4.317, -13.654], [3.398, 7.946, -13.64], [0.975, 0.689, -13.25], [2.115, 8.205, -11.542], [7.526, 4.055, -11.547], [0.334, 9.864, -11.552], [1.618, 2.398, -11.552], [6.09, 8.384, -11.531], [3.553, 3.875, -11.532], [5.586, 2.73, -11.508], [4.056, 9.534, -11.507], [5.796, 6.837, -9.729], [3.836, 5.419, -9.726], [1.938, 6.792, -9.676], [7.694, 5.463, -9.674], [5.774, 1.362, -9.596], [3.863, 0.015, -9.591], [1.928, 1.344, -9.498], [0.017, 0.032, -9.496], [5.746, 8.117, -7.721], [1.92, 8.14, -7.72], [3.885, 4.132, -7.721], [0.016, 4.109, -7.722], [5.787, 2.746, -7.696], [3.843, 9.503, -7.696], [1.959, 2.778, -7.661], [7.671, 9.472, -7.663], [5.772, 6.796, -5.77], [5.773, 1.367, -5.777], [1.927, 6.801, -5.777], [1.93, 1.367, -5.771], [0.0, -0.001, -5.769], [0.004, 5.442, -5.776], [3.85, -0.002, -5.776], [3.852, 5.447, -5.769], [0.0, 9.519, -3.846], [0.0, 4.08, -3.846], [3.846, 9.519, -3.846], [3.846, 4.08, -3.846], [1.923, 2.72, -3.846], [1.923, 8.159, -3.846], [5.77, 2.72, -3.846], [5.77, 8.159, -3.846], [1.923, 1.36, -1.923], [1.923, 6.8, -1.923], [5.77, 1.36, -1.923], [5.77, 6.8, -1.923], [3.846, 5.44, -1.923], [3.846, 0.0, -1.923], [0.0, 5.44, -1.923], [0.0, 0.0, -1.923], [3.846, 4.08, 0.0], [3.846, 9.519, 0.0], [0.0, 4.08, 0.0], [0.0, 9.519, 0.0], [5.77, 8.159, 0.0], [5.77, 2.72, 0.0], [1.923, 8.159, 0.0], [1.923, 2.72, 0.0], [5.77, 6.8, 1.923], [5.77, 1.36, 1.923], [1.923, 6.8, 1.923], [1.923, 1.36, 1.923], [0.0, 0.0, 1.923], [0.0, 5.44, 1.923], [3.846, 0.0, 1.923], [3.846, 5.44, 1.923], [0.0, 9.519, 3.846], [0.0, 4.08, 3.846], [3.846, 9.519, 3.846], [3.846, 4.08, 3.846], [1.923, 2.72, 3.846], [1.923, 8.159, 3.846], [5.77, 2.72, 3.846], [5.77, 8.159, 3.846], [1.92, 1.358, 5.777], [1.924, 6.803, 5.77], [5.764, 1.353, 5.77], [5.767, 6.803, 5.777], [3.844, 5.434, 5.777], [3.844, 0.003, 5.771], [-0.006, 5.435, 5.77], [-0.004, 0.0, 5.777], [7.657, 4.022, 7.66], [1.946, 8.209, 7.664], [3.831, 4.055, 7.695], [5.774, 8.177, 7.697], [0.003, 9.54, 7.72], [1.908, 2.692, 7.723], [3.871, 9.564, 7.722], [5.732, 2.668, 7.721], [1.907, 6.766, 9.495], [-0.003, 5.455, 9.496], [3.843, 5.438, 9.595], [5.754, 6.786, 9.594], [7.677, 0.006, 9.674], [1.92, 1.338, 9.674], [5.78, 1.38, 9.725], [3.817, 10.843, 9.73], [4.034, 4.072, 11.508], [5.558, 8.148, 11.507], [3.524, 9.294, 11.529], [6.069, 2.925, 11.528], [1.59, 7.814, 11.55], [0.313, 4.403, 11.551], [7.501, 9.472, 11.542], [2.095, 2.743, 11.545], [0.95, 6.108, 13.248], [3.366, 2.487, 13.644], [6.242, 9.734, 13.644], [6.074, 6.826, 13.713], [3.519, 5.389, 13.722], [3.535, 10.67, 13.769], [6.071, 1.553, 13.769], [0.981, 8.72, 14.088], [0.932, 3.499, 14.087], [4.706, 3.358, 15.98], [4.894, 8.862, 15.97], [4.805, 6.109, 16.053], [7.301, 2.474, 16.125], [2.3, 9.75, 16.125], [2.261, 1.577, 16.103], [7.375, 5.274, 16.095], [7.339, 10.649, 16.093], [2.234, 6.952, 16.098], [0.956, 6.111, 18.389], [3.506, 2.49, 18.399], [6.084, 9.73, 18.378], [6.038, 7.01, 18.373], [0.912, 3.368, 18.405], [3.508, 10.62, 18.41], [0.987, 8.854, 18.4], [3.564, 5.21, 18.371], [6.081, 1.607, 18.411], [4.801, 6.102, 20.696], [7.351, 2.482, 20.706], [2.225, 9.744, 20.722], [2.227, 6.988, 20.686], [4.743, 3.385, 20.727], [7.321, 10.622, 20.698], [4.801, 8.854, 20.688], [7.394, 5.229, 20.689], [2.27, 1.585, 20.721]]}, "structure_relaxed_in_r2scan": {"lattice_angstrom": [[7.693, 0.0, 0.0], [0.0, 10.879, 0.0], [-1.346, 1.812, 39.085]], "species": ["In", "In", "In", "In", "Pt", "Pt", "Pt", "In", "In", "In", "In", "In", "In", "In", "In", "Pt", "Pt", "Pt", "Si", "Si", "Si", "Si", "Si", "Si", "Si", "Si", "Si", "Si", "Si", "Si", "Si", "Si", "Si", "Si", "Si", "Si", "Si", "Si", "Si", "Si", "Si", "Si", "Si", "Si", "Si", "Si", "Si", "Si", "Si", "Si", "Si", "Si", "Si", "Si", "Si", "Si", "Si", "Si", "Si", "Si", "Si", "Si", "Si", "Si", "Si", "Si", "Si", "Si", "Si", "Si", "Si", "Si", "Si", "Si", "Si", "Si", "Si", "Si", "Si", "Si", "Si", "Si", "Si", "Si", "Si", "Si", "Si", "Si", "Si", "Si", "Si", "Si", "Si", "Si", "Si", "Si", "Si", "Si", "Si", "Si", "Si", "Si", "Si", "Si", "Si", "Si", "Si", "Si", "Si", "Si", "Si", "Si", "Si", "Si", "Si", "Si", "Si", "Si", "Si", "Si", "Si", "Si", "Pt", "Pt", "Pt", "In", "In", "In", "In", "In", "In", "In", "In", "Pt", "Pt", "Pt", "In", "In", "In", "In", "Pt", "Pt", "Pt", "In", "In", "In", "In", "In", "In", "Pt", "Pt", "Pt", "In", "In", "In", "In", "In", "In"], "cartesian_positions_angstrom": [[2.253, 1.534, -16.087], [2.31, 7.024, -16.077], [7.416, 10.729, -16.07], [7.376, 5.222, -16.09], [2.326, 4.326, -16.117], [7.347, 7.93, -16.12], [4.828, 0.683, -16.027], [4.93, 3.444, -15.994], [4.748, 8.816, -15.971], [1.03, 3.328, -14.056], [0.946, 8.92, -14.055], [3.571, 5.227, -13.773], [6.107, 7.026, -13.777], [3.546, 10.866, -13.699], [6.107, 1.409, -13.707], [6.277, 4.328, -13.642], [3.395, 7.936, -13.623], [0.976, 0.686, -13.253], [2.103, 8.204, -11.536], [7.527, 4.047, -11.539], [0.345, 9.861, -11.542], [1.589, 2.392, -11.534], [6.114, 8.389, -11.526], [3.505, 3.867, -11.524], [5.564, 2.744, -11.513], [4.059, 9.516, -11.507], [5.794, 6.828, -9.732], [3.829, 5.42, -9.73], [1.93, 6.79, -9.676], [7.692, 5.459, -9.677], [5.767, 1.365, -9.604], [3.864, 0.008, -9.598], [1.924, 1.337, -9.491], [0.011, 0.032, -9.492], [5.741, 8.108, -7.728], [1.919, 8.141, -7.726], [3.884, 4.138, -7.728], [0.012, 4.107, -7.726], [5.782, 2.747, -7.701], [3.843, 9.5, -7.699], [1.96, 2.783, -7.668], [7.663, 9.465, -7.669], [5.769, 6.796, -5.772], [5.773, 1.367, -5.781], [1.926, 6.802, -5.78], [1.928, 1.37, -5.776], [-0.001, -0.005, -5.774], [0.002, 5.441, -5.779], [3.848, -0.002, -5.778], [3.852, 5.446, -5.771], [0.0, 9.519, -3.846], [0.0, 4.08, -3.846], [3.846, 9.519, -3.846], [3.846, 4.08, -3.846], [1.923, 2.72, -3.846], [1.923, 8.159, -3.846], [5.77, 2.72, -3.846], [5.77, 8.159, -3.846], [1.923, 1.36, -1.923], [1.923, 6.8, -1.923], [5.77, 1.36, -1.923], [5.77, 6.8, -1.923], [3.846, 5.44, -1.923], [3.846, 0.0, -1.923], [0.0, 5.44, -1.923], [0.0, 0.0, -1.923], [3.846, 4.08, 0.0], [3.846, 9.519, 0.0], [0.0, 4.08, 0.0], [0.0, 9.519, 0.0], [5.77, 8.159, 0.0], [5.77, 2.72, 0.0], [1.923, 8.159, 0.0], [1.923, 2.72, 0.0], [5.77, 6.8, 1.923], [5.77, 1.36, 1.923], [1.923, 6.8, 1.923], [1.923, 1.36, 1.923], [0.0, 0.0, 1.923], [0.0, 5.44, 1.923], [3.846, 0.0, 1.923], [3.846, 5.44, 1.923], [0.0, 9.519, 3.846], [0.0, 4.08, 3.846], [3.846, 9.519, 3.846], [3.846, 4.08, 3.846], [1.923, 2.72, 3.846], [1.923, 8.159, 3.846], [5.77, 2.72, 3.846], [5.77, 8.159, 3.846], [1.922, 1.359, 5.779], [1.925, 6.805, 5.774], [5.765, 1.353, 5.77], [5.768, 6.802, 5.778], [3.844, 5.434, 5.78], [3.848, 0.003, 5.772], [-0.004, 5.432, 5.774], [-0.002, -0.002, 5.78], [7.657, 4.018, 7.666], [1.955, 8.216, 7.668], [3.836, 4.054, 7.7], [5.775, 8.18, 7.699], [0.006, 9.54, 7.725], [1.913, 2.694, 7.725], [3.877, 9.571, 7.727], [5.734, 2.662, 7.726], [1.916, 6.768, 9.49], [0.003, 5.463, 9.488], [3.854, 5.436, 9.603], [5.757, 6.793, 9.597], [7.688, 0.011, 9.675], [1.926, 1.342, 9.674], [5.789, 1.38, 9.728], [3.825, 10.852, 9.731], [4.058, 4.058, 11.511], [5.56, 8.165, 11.506], [3.504, 9.291, 11.523], [6.118, 2.935, 11.52], [1.581, 7.82, 11.538], [0.34, 4.409, 11.533], [7.516, 9.476, 11.534], [2.096, 2.753, 11.536], [0.958, 6.112, 13.25], [3.355, 2.474, 13.636], [6.24, 9.745, 13.626], [6.081, 6.815, 13.694], [3.521, 5.392, 13.708], [3.526, 10.653, 13.775], [6.061, 1.572, 13.77], [0.994, 8.755, 14.056], [0.909, 3.47, 14.052], [4.705, 3.354, 15.99], [4.889, 8.862, 15.971], [4.808, 6.115, 16.026], [7.308, 2.474, 16.116], [2.289, 9.748, 16.119], [2.26, 1.577, 16.086], [7.385, 5.266, 16.082], [7.327, 10.655, 16.078], [2.222, 6.951, 16.072], [0.969, 6.107, 18.38], [3.494, 2.5, 18.4], [6.072, 9.734, 18.384], [6.046, 7.007, 18.364], [0.904, 3.359, 18.403], [3.498, 10.638, 18.396], [0.977, 8.858, 18.382], [3.572, 5.217, 18.361], [6.07, 1.608, 18.399], [4.8, 6.105, 20.684], [7.327, 2.498, 20.705], [2.225, 9.751, 20.702], [2.225, 6.998, 20.687], [4.723, 3.388, 20.723], [7.318, 10.628, 20.705], [4.798, 8.848, 20.688], [7.391, 5.248, 20.68], [2.249, 1.599, 20.72]]}}, {"contact_face": "(110)", "contact_strains_percent": [4.0, 4.0], "area_angstrom2": 62.8, "formula": "In28Pt14Si78", "electron_barrier_eV": 0.67, "hole_barrier_eV": 0.45, "interface_energy_J_per_m2": 0.88, "k_mesh": [4, 4, 1], "largest_force_eV_per_angstrom": 0.045, "relaxation_settled": true, "thickest_mixed_layer_angstrom": 0.0, "contact_atoms": 42, "contact_atoms_over_3.6_angstrom_from_the_semiconductors": 30, "structure_from_the_learned_potential": {"lattice_angstrom": [[3.846, 5.44, 0.0], [-7.693, 5.44, 0.0], [-3.887, -0.034, 40.288]], "species": ["In", "Pt", "In", "Pt", "In", "In", "In", "In", "Pt", "In", "Pt", "In", "Si", "Si", "Si", "Si", "Si", "Si", "Si", "Si", "Si", "Si", "Si", "Si", "Si", "Si", "Si", "Si", "Si", "Si", "Si", "Si", "Si", "Si", "Si", "Si", "Si", "Si", "Si", "Si", "Si", "Si", "Si", "Si", "Si", "Si", "Si", "Si", "Si", "Si", "Si", "Si", "Si", "Si", "Si", "Si", "Si", "Si", "Si", "Si", "Si", "Si", "Si", "Si", "Si", "Si", "Si", "Si", "Si", "Si", "Si", "Si", "Si", "Si", "Si", "Si", "Si", "Si", "Si", "Si", "Si", "Si", "Si", "Si", "Si", "Si", "Si", "Si", "Si", "Si", "In", "Pt", "In", "Pt", "In", "In", "In", "In", "Pt", "In", "Pt", "In", "In", "In", "In", "In", "Pt", "Pt", "In", "In", "In", "In", "Pt", "Pt", "In", "In", "In", "In", "Pt", "Pt"], "cartesian_positions_angstrom": [[-6.705, 5.566, -15.937], [-1.777, 8.282, -15.894], [-4.57, 8.36, -15.908], [2.024, 5.536, -15.792], [-0.921, 5.657, -15.789], [-2.686, 2.744, -15.656], [0.735, 3.93, -14.056], [-4.658, 4.49, -13.988], [-5.667, 7.001, -13.8], [-2.801, 6.959, -13.629], [-1.937, 4.288, -13.368], [-0.603, 0.659, -13.302], [-5.726, 8.131, -11.681], [-1.785, 2.448, -11.612], [-1.934, 8.28, -11.544], [-3.646, 3.938, -11.516], [-3.878, 9.617, -11.505], [-0.07, 4.035, -11.467], [-5.76, 6.794, -9.7], [-3.809, 5.442, -9.68], [-1.92, 6.855, -9.647], [-0.02, 5.47, -9.616], [-3.836, 10.88, -9.557], [1.932, 6.769, -9.562], [-5.756, 8.148, -7.741], [-3.841, 4.107, -7.714], [-1.91, 8.168, -7.691], [0.005, 4.076, -7.709], [-1.93, 2.736, -7.683], [-3.835, 9.512, -7.664], [-1.911, 6.798, -5.771], [-5.77, 6.809, -5.786], [-1.924, 1.362, -5.767], [-3.845, 5.45, -5.774], [0.002, 0.006, -5.758], [0.007, 5.432, -5.774], [-3.846, 4.08, -3.846], [-3.846, 9.519, -3.846], [0.0, 4.08, -3.846], [-1.923, 8.159, -3.846], [1.923, 2.72, -3.846], [-1.923, 2.72, -3.846], [-1.923, 6.8, -1.923], [-5.77, 6.8, -1.923], [-1.923, 1.36, -1.923], [-3.846, 5.44, -1.923], [0.0, 0.0, -1.923], [0.0, 5.44, -1.923], [-3.846, 4.08, 0.0], [-3.846, 9.519, 0.0], [0.0, 4.08, 0.0], [-1.923, 8.159, 0.0], [1.923, 2.72, 0.0], [-1.923, 2.72, 0.0], [-1.923, 6.8, 1.923], [-5.77, 6.8, 1.923], [-1.923, 1.36, 1.923], [-3.846, 5.44, 1.923], [0.0, 0.0, 1.923], [0.0, 5.44, 1.923], [-3.846, 4.08, 3.846], [-3.846, 9.519, 3.846], [0.0, 4.08, 3.846], [-1.923, 8.159, 3.846], [1.923, 2.72, 3.846], [-1.923, 2.72, 3.846], [-1.931, 6.796, 5.764], [-5.765, 6.793, 5.768], [-1.931, 1.364, 5.784], [-3.847, 5.427, 5.776], [-0.006, 0.005, 5.776], [-0.006, 5.44, 5.76], [-0.002, 4.061, 7.662], [-1.944, 8.165, 7.682], [-5.77, 8.156, 7.69], [-3.856, 4.065, 7.708], [-3.855, 9.536, 7.713], [-1.923, 2.697, 7.741], [-0.01, 5.425, 9.557], [-1.935, 6.751, 9.556], [-3.887, 5.452, 9.618], [-5.786, 6.839, 9.643], [-7.674, 5.426, 9.681], [1.913, 6.776, 9.696], [-3.942, 4.015, 11.47], [-0.06, 4.157, 11.502], [-3.671, 9.354, 11.513], [1.887, 2.823, 11.539], [-1.809, 7.866, 11.603], [-1.902, 2.666, 11.68], [-0.639, 6.078, 13.301], [-5.817, 4.26, 13.367], [1.014, 1.495, 13.621], [-1.853, 1.531, 13.793], [3.005, 4.461, 13.988], [-3.15, 3.892, 14.063], [-2.723, 8.153, 15.654], [-4.807, 5.625, 15.783], [-1.858, 5.506, 15.789], [-0.758, 2.888, 15.907], [-5.658, 8.252, 15.893], [0.952, 5.538, 15.933], [-0.888, 6.958, 17.974], [-4.661, 9.692, 17.992], [-6.697, 6.811, 18.021], [-2.888, 4.13, 17.965], [-5.71, 4.148, 17.963], [-1.852, 1.488, 18.053], [-4.707, 5.577, 20.143], [-0.829, 2.934, 20.143], [0.962, 5.465, 20.142], [-2.857, 8.19, 20.142], [-5.677, 8.259, 20.144], [-1.885, 5.542, 20.143], [-4.662, 9.69, 22.295], [-0.891, 6.958, 22.312], [-2.89, 4.128, 22.318], [-6.699, 6.811, 22.264], [-1.853, 1.487, 22.235], [-5.712, 4.147, 22.323]]}, "structure_relaxed_in_r2scan": {"lattice_angstrom": [[3.846, 5.44, 0.0], [-7.693, 5.44, 0.0], [-3.87, 0.0, 40.356]], "species": ["In", "Pt", "In", "Pt", "In", "In", "In", "In", "Pt", "In", "Pt", "In", "Si", "Si", "Si", "Si", "Si", "Si", "Si", "Si", "Si", "Si", "Si", "Si", "Si", "Si", "Si", "Si", "Si", "Si", "Si", "Si", "Si", "Si", "Si", "Si", "Si", "Si", "Si", "Si", "Si", "Si", "Si", "Si", "Si", "Si", "Si", "Si", "Si", "Si", "Si", "Si", "Si", "Si", "Si", "Si", "Si", "Si", "Si", "Si", "Si", "Si", "Si", "Si", "Si", "Si", "Si", "Si", "Si", "Si", "Si", "Si", "Si", "Si", "Si", "Si", "Si", "Si", "Si", "Si", "Si", "Si", "Si", "Si", "Si", "Si", "Si", "Si", "Si", "Si", "In", "Pt", "In", "Pt", "In", "In", "In", "In", "Pt", "In", "Pt", "In", "In", "In", "In", "In", "Pt", "Pt", "In", "In", "In", "In", "Pt", "Pt", "In", "In", "In", "In", "Pt", "Pt"], "cartesian_positions_angstrom": [[-6.699, 5.564, -15.936], [-1.768, 8.224, -15.867], [-4.578, 8.301, -15.917], [2.032, 5.493, -15.79], [-0.946, 5.595, -15.783], [-2.671, 2.7, -15.635], [0.735, 3.904, -14.038], [-4.639, 4.471, -13.995], [-5.656, 6.98, -13.762], [-2.781, 6.933, -13.594], [-1.932, 4.256, -13.347], [-0.624, 0.702, -13.314], [-5.738, 8.155, -11.668], [-1.774, 2.445, -11.573], [-1.935, 8.291, -11.535], [-3.637, 3.929, -11.504], [-3.891, 9.622, -11.512], [-0.078, 4.046, -11.443], [-5.76, 6.791, -9.702], [-3.803, 5.448, -9.686], [-1.926, 6.87, -9.625], [-0.034, 5.481, -9.603], [-3.838, 10.881, -9.562], [1.924, 6.758, -9.528], [-5.759, 8.15, -7.749], [-3.84, 4.115, -7.716], [-1.911, 8.178, -7.682], [0.002, 4.081, -7.705], [-1.932, 2.742, -7.677], [-3.839, 9.515, -7.663], [-1.913, 6.801, -5.77], [-5.772, 6.814, -5.79], [-1.927, 1.364, -5.765], [-3.848, 5.452, -5.776], [-0.001, 0.008, -5.76], [0.005, 5.431, -5.773], [-3.846, 4.08, -3.846], [-3.846, 9.519, -3.846], [0.0, 4.08, -3.846], [-1.923, 8.159, -3.846], [1.923, 2.72, -3.846], [-1.923, 2.72, -3.846], [-1.923, 6.8, -1.923], [-5.77, 6.8, -1.923], [-1.923, 1.36, -1.923], [-3.846, 5.44, -1.923], [0.0, 0.0, -1.923], [0.0, 5.44, -1.923], [-3.846, 4.08, 0.0], [-3.846, 9.519, 0.0], [0.0, 4.08, 0.0], [-1.923, 8.159, 0.0], [1.923, 2.72, 0.0], [-1.923, 2.72, 0.0], [-1.923, 6.8, 1.923], [-5.77, 6.8, 1.923], [-1.923, 1.36, 1.923], [-3.846, 5.44, 1.923], [0.0, 0.0, 1.923], [0.0, 5.44, 1.923], [-3.846, 4.08, 3.846], [-3.846, 9.519, 3.846], [0.0, 4.08, 3.846], [-1.923, 8.159, 3.846], [1.923, 2.72, 3.846], [-1.923, 2.72, 3.846], [-1.934, 6.801, 5.763], [-5.766, 6.797, 5.768], [-1.932, 1.371, 5.788], [-3.848, 5.429, 5.772], [-0.008, 0.01, 5.776], [-0.008, 5.445, 5.76], [-0.004, 4.07, 7.66], [-1.943, 8.176, 7.674], [-5.769, 8.174, 7.679], [-3.856, 4.075, 7.703], [-3.851, 9.549, 7.713], [-1.924, 2.705, 7.746], [-0.008, 5.435, 9.557], [-1.939, 6.751, 9.522], [-3.896, 5.474, 9.599], [-5.788, 6.862, 9.62], [-7.664, 5.441, 9.682], [1.917, 6.783, 9.697], [-3.944, 4.038, 11.437], [-0.064, 4.174, 11.505], [-3.657, 9.359, 11.496], [1.892, 2.843, 11.528], [-1.793, 7.875, 11.567], [-1.911, 2.708, 11.66], [-0.648, 6.129, 13.305], [-5.801, 4.245, 13.338], [1.039, 1.48, 13.58], [-1.832, 1.526, 13.75], [3.029, 4.457, 13.982], [-3.139, 3.884, 14.032], [-2.7, 8.126, 15.621], [-4.819, 5.584, 15.763], [-1.841, 5.481, 15.775], [-0.754, 2.853, 15.899], [-5.64, 8.212, 15.852], [0.967, 5.551, 15.921], [-0.9, 6.902, 17.988], [-4.7, 9.664, 17.988], [-6.68, 6.843, 18.029], [-2.861, 4.127, 17.97], [-5.713, 4.117, 17.914], [-1.842, 1.485, 18.043], [-4.757, 5.505, 20.165], [-0.858, 2.903, 20.165], [0.973, 5.5, 20.167], [-2.822, 8.236, 20.167], [-5.654, 8.257, 20.166], [-1.956, 5.556, 20.165], [-4.701, 9.668, 22.344], [-0.901, 6.904, 22.344], [-2.858, 4.133, 22.365], [-6.679, 6.85, 22.308], [-1.842, 1.49, 22.29], [-5.711, 4.122, 22.419]]}}], "notes_on_the_results": {"notes": ["the search could add or remove atoms at the chemical potentials given, as if from a reservoir, and the interface energy includes what that gained; had the two crystals been their only source, with pure elements left over, the same cells would give 1.08 J/m², or less if those elements reacted in turn"]}, "run_times": ["structure search with the learned potential PET-MAD, 4 runs (120 to 189 atoms): 630 to 898 s each on 16 vCPUs (AMD EPYC).", "r²SCAN relaxation in our DFT code, 4 runs (120 to 189 atoms): 98 to 282 s each on 16 vCPUs (AMD EPYC).", "r²SCAN single point in our DFT code (151 atoms): 532 s on 16 vCPUs (AMD EPYC).", "r²SCAN single point in our DFT code, 3 runs (120 to 189 atoms): 104 to 245 s each on 16 vCPUs (AMD EPYC, Intel Xeon)."]}